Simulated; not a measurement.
{"formula": "CePt3Si", "space_group": "P4mm", "property": "orbital make-up of the electronic states", "method": {"name": "r²SCAN, with Löwdin's projections of the states", "program": "our DFT code", "known_error": "In our tests on 61 crystals, our DFT code and VASP agreed within 0.05 eV on a centre and 1 point on a share nine times in ten, but another choice of orbitals often changes a share by 10 to 60% of itself, and typically moves a centre by 0.1 eV, or by 0.3 for an early metal's d and 0.7 for a metal's p."}, "notes": ["Our DFT code projects the states on free atoms' orbitals, made orthogonal by Löwdin's method, and our own script averages over energy, so counts and shares are approximate.", "A shell's centre is the mean energy of the middle 80% of its filled states, over all its element's atoms, and its marks are the means around their 10% and 90% points. Its count includes its share of the bonds, so a formally empty shell has one too.", "Energies are from the Fermi level, and states are counted down to −12 eV, or −17 for Ce 5d and Si 3p. A shell may have gaps between its marks, so its centre is a mean and needn't be a level. Weight in a distant band can pull a mark far out, and the centre too.", "Densities of states are of both spins, and are converged to about 5%, except beside narrow peaks and in dips. Those at the Fermi level are averaged over about 0.1 eV, so beside a steep edge they take in its tail.", "The rest of the states lies in shells that aren't named, such as most elements' outer s, or in no orbital, as between the atoms. Most metals' empty p shells aren't projected on, so their neighbours' counts and shares take in part of that weight.", "The d shell of Ce is wide enough to take in part of the neighbours' states, so its weight in the filled states and at the Fermi level can be too high.", "These states are calculated without spin–orbit coupling, which would split Ce 4f and Pt 5d.", "The remaining notes are on the crystal's structure and ground state.", "r²SCAN leaves the 4f electron of trivalent Ce at the Fermi level, which can make an insulator a metal. A partly filled 4f shell has several states in r²SCAN, and a calculation can end in one that is up to 0.1 eV per atom above the lowest.", "r²SCAN can give a metal moments that are too large, or that the real one lacks, and can choose the wrong order."], "caution": "The crystal's structure or ground state is in some doubt; see the notes after the results.", "values": {"filled_shells": {"Ce 5d": {"electrons_per_atom": 2.1, "centre_eV": -3.43, "lower_mark_eV": -6.9, "upper_mark_eV": -0.4}, "Ce 4f": {"electrons_per_atom": 1.2, "centre_eV": -0.5, "lower_mark_eV": -3.0, "upper_mark_eV": -0.1}, "Pt 5d": {"electrons_per_atom": 9.0, "centre_eV": -3.86, "lower_mark_eV": -6.0, "upper_mark_eV": -2.1}, "Si 3p": {"electrons_per_atom": 2.7, "centre_eV": -4.66, "lower_mark_eV": -7.1, "upper_mark_eV": -1.1}}, "states_at_the_fermi_level_per_eV_per_atom": 0.83, "mean_states_per_eV_per_atom_in_ranges_from_the_fermi_level": {"−1.5 to 0 eV": 0.47, "−0.3 to 0 eV": 0.99, "0 to 0.3 eV": 0.64, "0 to 1.5 eV": 1.26}, "shares_at_the_fermi_level_percent": {"Ce 4f": 35, "Pt 5d": 20, "Ce 5d": 17, "Si 3p": 10, "the rest": 17}, "states_at_the_fermi_level_per_eV_per_atom_of_its_element": {"Ce 5d": 0.71, "Ce 4f": 1.46, "Pt 5d": 0.28, "Si 3p": 0.43}}, "structure": {"cell": {"a": 4.091, "c": 5.48}, "sites": [["Ce", "1a", 0, 0, 0], ["Pt", "1b", 0.5, 0.5, 0.1402], ["Pt", "2c", 0.5, 0, 0.4946], ["Si", "1b", 0.5, 0.5, 0.7203]], "relaxed_in": "r²SCAN", "starting_structure": "a calculated one from the Materials Project"}, "ground_state": {"method": "r²SCAN", "program": "our DFT code", "energy_above_hull_meV_per_atom": 0, "magnetic_order": "antiferromagnetic", "kind_of_order_is_decided_in_this_method": false}, "notes_on_the_results": {"notes": ["Within 1.5 eV of the Fermi level the density of states, per eV and atom and averaged over about 0.1 eV, is highest (4.52) at the upper end of that range. Within 1.5 eV of the Fermi level it is lowest (0.19) at −0.75 eV.", "The remaining notes are on the crystal's structure and ground state.", "The magnetic order is undecided, since the lowest states are too close to rank with confidence."]}, "run_times": {"this_property": ["Our DFT code, r²SCAN single point with density of states (20 atoms, 243 k-points, 768-point k-mesh for the density of states, spin-polarised): 3.9 min on 16 vCPUs (Intel Xeon)."]}}